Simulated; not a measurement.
{"step": "Si• + NH₃ → Si–NH₂ + H", "site": "a dangling bond on Si, backed by two O and one Ge", "place": "1.1 Å into the amorphous SiO₂ from interface 2, Ge(001) under SiO₂", "stack": "SiO₂ on Ge(001)", "series": ["a molecule that passivates one dangling bond and frees an H atom (at H101, a dangling bond on Si, backed by two O and one Ge) in a stack of SiO₂ on Ge(001), by the molecule", "the step X• + NH₃ → X–NH₂ + H (X is the site's own atom), at the dangling bonds in a stack of SiO₂ on Ge(001)"], "model": "The clean cell has 201 atoms and is 11.4 × 11.4 Å in the plane. It repeats 17 Å of Ge and 12 Å of amorphous SiO₂, with no vacuum. In the plane the Ge has r²SCAN's lattice constant (a = 5.677 Å). The film is one small, fully bonded network of about 2.2 g/cm³, which stands in for the glass. The channel's atoms with one, two and three bonds to O number 2, 5 and 0 at interface 1, and 2, 6 and 0 at interface 2. The cell is one of 48 networks that were annealed by switching bonds under a model of springs, with four H atoms on chosen sorts of site. The learned potential PET-MAD relaxed the lowest, and r²SCAN chose among eight for a low energy, a clean gap, a small field in the channel and a usual density. The cell was aged until 47 anneals and pushes with PET-MAD proposed nothing that r²SCAN put 0.01 eV lower. r²SCAN then relaxed its atoms and its period. A real interface has many local structures, and this is only one.", "method": "Plane-wave PAW DFT in our DFT code, with waves that fade out about a cutoff of 510 eV and end at 561, the one k-point (¼, ¼, ¼) and 0.01 eV of Gaussian smearing. A model of springs sketched routes for this step, with its possible partners and the sides from which they meet. PET-MAD and another learned potential followed those, and proposed 8 routes. The meta-GGA r²SCAN took a single point at each one's top, and relaxed the ends of each, with all atoms free in a fixed lattice. It ran a climbing-image nudged elastic band of five inner images on 3 of them, and the one with about the lowest top is given, with a preference for the named bonds and for low ends. The screened hybrid HSE06 then relaxed that route's ends and band again. The values in the double range-separated hybrid HISS and the long-range corrected hybrid LC-ωPBE are single points on HSE06's structures. The values in r²SCAN+rVV10 and the GGA RPBE are single points on r²SCAN's structures. The periodic images of each stage's fitted dipole are removed by this study's own model of layered dielectrics. Every functional's start, top and end were solved with a search for lower electronic states. This is one step at one site of one model, and another mechanism can be lower. The energies have no vibrations, tunnelling or temperature.", "known_errors": "Against 10 measured activation energies of H₂'s reaction with dangling bonds and of the H's loss, with zero-point terms, HSE06 was 0.35 eV off on average (16% of their size). That missed our marks, but beat predicting no change between like cases. The others' mean misses were: HISS 0.36 eV (17%), r²SCAN 0.39 eV (18%). At the Si and Ge of a channel, its barriers counted from H₂ in the gas were on average 0.33 eV too low (21%), and its energies to free an H atom 0.48 eV too high (18%). Some of the measured barriers count from H₂ dissolved in the oxide, which could move that first error by 0.1 eV (6%) either way. Those are all in Si, SiGe, SiC or SiO₂, and no other material's, passivant's or step's energy was checked. In 162 cases drawn at random, a wider search from another seed found a top over 0.1 eV lower in r²SCAN for 11, by up to 1.05 eV (65% of its barrier). In 124 cases, VASP's r²SCAN barrier on the same structures differed by 0.01 eV on average (0.9%). A site alone was relaxed once from the clean stack's structure, with no search for lower forms. ", "notes": ["In HSE06 and r²SCAN the step between the relaxed ends differs from its name, as Si100–N202 is bonded at both ends.", "In HSE06 and r²SCAN the H that is given off ends bonded to Ge11, and not as a free atom.", "In HSE06 the program warned that an end may lie above its minimum, which would make the barrier from it too low.", "In HSE06 the path passes a well of at least 0.73 eV, so it is more than one step, and only one of its tops was climbed.", "In HSE06 the path dips at least 0.73 eV under its end on that side of the top, so the barrier from that dip is higher.", "In r²SCAN another route's end, with the products placed otherwise, lies 0.76 eV under this one's, so the barrier from there is that much higher.", "In HSE06, HISS, r²SCAN, r²SCAN+rVV10 and RPBE the start has an electron in the stack's own bands, or on atoms further from the site. Its energy then may depend on this thin cell, so no barrier or reaction energy uses it.", "In LC-ωPBE the start has spin or a change of bonds elsewhere in the stack. Its energy then depends on this thin cell, so no barrier or reaction energy uses it."], "conventions": "The reaction energy is the end's less the start's. Each is this route's own local minimum, with the reactants or the products side by side, and their lowest form can lie well under it. Atoms keep their numbers in the clean stack, but for added ones and the site's own H, which follow those, and z runs across the layers. Each near atom is given in one periodic image, so a bond may cross the cell's edge. An IAO charge is an atom's charge in our DFT code's intrinsic atomic orbitals.", "bonds_in_HSE06": {"broken": ["N202–H205"], "formed": ["Ge11–H205"]}, "reverse_barrier_eV": {"HSE06": 0.32, "HISS": 0.43, "LC-ωPBE": 0.48, "r²SCAN": 0.32, "r²SCAN+rVV10": 0.3, "RPBE": 0.19}, "eV over the neutral dangling bond alone and NH₃ in the gas": {"top": {"HSE06": 0.37, "HISS": 0.39, "LC-ωPBE": 0.5, "r²SCAN": 0.07, "r²SCAN+rVV10": -0.18, "RPBE": 0.85}, "end": {"HSE06": 0.06, "HISS": -0.04, "LC-ωPBE": 0.02, "r²SCAN": -0.24, "r²SCAN+rVV10": -0.48, "RPBE": 0.65}}, "paths": {"HSE06": {"distance_along_it_angstrom": [0.0, 1.18, 2.46, 4.21, 5.68, 7.26, 9.03], "uncorrected_energy_eV": [0.0, 0.16, 1.88, 1.55, 1.56, 0.82, 1.55], "lengths_angstrom": {"Ge11–H205": [3.59, 3.12, 1.81, 1.57, 1.6, 1.75, 1.62], "Si100–N202": [1.86, 1.87, 1.74, 1.68, 1.68, 1.67, 1.68], "N202–H205": [1.03, 1.03, 1.68, 2.86, 2.82, 3.34, 2.85]}}, "r²SCAN": {"distance_along_it_angstrom": [0.0, 0.99, 2.0, 2.82, 3.57, 4.38, 5.05], "uncorrected_energy_eV": [0.0, 0.06, 0.43, 1.8, 1.63, 1.53, 1.48], "lengths_angstrom": {"Ge11–H205": [3.6, 3.36, 2.74, 1.8, 1.61, 1.6, 1.61], "Si100–N202": [1.86, 1.87, 1.88, 1.75, 1.69, 1.68, 1.68], "N202–H205": [1.03, 1.03, 1.03, 1.67, 2.34, 2.66, 2.83]}}}, "hydrogen's_vibrations_in_r²SCAN": {"moving_atoms_with_all_others_held": ["H205"], "harmonic_modes_per_cm": {"start": [1116, 1175, 3229], "top": ["547i", 765, 907], "end": [414, 620, 1614]}, "zero_point_energy_to_add_eV": {"barrier": {"H": -0.239, "D": -0.169}, "reverse_barrier": {"H": -0.061, "D": -0.043}, "reaction_energy": {"H": -0.178, "D": -0.126}}}, "rates": {"about": "Estimates as (kT/h) exp(−barrier/kT), with any zero-point term above, and with no entropy or tunnelling. They are for atoms that already lie as at that end, so the supply of a reactant isn't in them. A barrier under 0.15 eV has none, nor has a path with no top between its ends, or an end that is held or that lies over a dip. The isotope ratio is from the harmonic partition functions of the modes above. An error of 0.1 eV is a factor of 18 at 125 °C, and of 6 at 400 °C.", "reverse at 125 °C": {"log10_per_second": {"r²SCAN": 9.6, "r²SCAN+rVV10": 9.9}, "spread_in_decades": 0.3, "rate_over_that_with_D_for_every_moving_H": 1.9}, "reverse at 400 °C": {"log10_per_second": {"r²SCAN": 11.2, "r²SCAN+rVV10": 11.4}, "spread_in_decades": 0.2, "rate_over_that_with_D_for_every_moving_H": 1.6}}, "electrons_in_HSE06": {"gap of Ge, eV": 0.67, "start": {"iao_charges": {"N202": -0.74, "H203": 0.35, "H204": 0.34, "H205": 0.35, "Si100": 1.38}, "hirshfeld_spins": {"Ge7": 0.08, "Ge15": 0.05, "Ge16": 0.04, "Ge24": 0.03}}, "top": {"iao_charges": {"N202": -0.85, "H203": 0.33, "H204": 0.32, "H205": 0.09, "Si100": 1.4}, "hirshfeld_spins": {"H205": 0.13, "Ge8": 0.12, "Ge3": 0.1, "N202": 0.09}, "localised orbitals over the valence edge of Ge": [{"eV": 0.24, "spin": "up", "filling": 1.0, "largest_shares": {"H205": 0.14, "Ge8": 0.1, "Ge3": 0.09, "Ge19": 0.08}}]}, "end": {"iao_charges": {"N202": -0.97, "H203": 0.32, "H204": 0.32, "H205": -0.04, "Si100": 1.44}, "hirshfeld_spins": {"Ge8": 0.17, "Ge19": 0.15, "H205": 0.14, "Ge11": 0.08}, "localised orbitals over the valence edge of Ge": [{"eV": 0.55, "spin": "down", "filling": 0.0, "largest_shares": {"H205": 0.13, "Ge8": 0.13, "Ge19": 0.12, "Ge11": 0.07}}]}}, "ends_in_HSE06": {"start": [{"atom": "N202", "bonds_angstrom": {"H203": 1.021, "H205": 1.027, "H204": 1.037, "Si100": 1.856}, "bond_angles_degrees": [103.0, 105.9, 106.7, 108.3, 111.5, 119.9]}, {"atom": "H203", "bonds_angstrom": {"N202": 1.021}}, {"atom": "H204", "bonds_angstrom": {"N202": 1.037}}, {"atom": "H205", "bonds_angstrom": {"N202": 1.027}}, {"atom": "Si100", "bonds_angstrom": {"O150": 1.571, "O140": 1.604, "N202": 1.856, "Ge8": 2.352}, "bond_angles_degrees": [99.1, 100.9, 106.9, 108.4, 115.8, 123.3]}], "end": [{"atom": "N202", "bonds_angstrom": {"H203": 1.006, "H204": 1.008, "Si100": 1.676}, "bond_angles_degrees": [111.5, 121.5, 124.9]}, {"atom": "H203", "bonds_angstrom": {"N202": 1.006}}, {"atom": "H204", "bonds_angstrom": {"N202": 1.008}}, {"atom": "H205", "bonds_angstrom": {"Ge11": 1.616}}, {"atom": "Si100", "bonds_angstrom": {"O150": 1.601, "O140": 1.618, "N202": 1.676, "Ge8": 2.365}, "bond_angles_degrees": [93.9, 106.3, 109.6, 112.3, 116.5, 117.3]}]}, "near_atoms_in_HSE06_angstrom": {"start": {"H205": [-0.15, -0.6, -1.3], "N202": [-0.87, -0.24, -1.95], "Ge11": [0.61, 0.64, 1.98], "H204": [-1.46, -1.08, -2.12], "H203": [-0.43, -0.01, -2.83], "Si100": [-1.98, 0.99, -1.11], "Ge3": [1.89, -1.15, 0.92], "O155": [0.6, -2.1, 0.13], "Ge8": [-0.71, 2.18, 0.47], "O150": [-2.78, 0.05, -0.13], "O187": [2.82, -0.64, -0.49], "Ge24": [-0.81, -0.93, 3.34], "O145": [0.19, 3.42, -0.46], "Ge16": [-2.22, -2.45, 1.89], "Ge7": [-3.89, -1.17, 0.57], "O183": [-2.34, -2.62, -2.05], "O140": [-2.84, 1.7, -2.26], "O133": [0.23, -1.03, -4.48], "Si127": [-1.29, -3.88, -2.33], "O143": [-0.27, -3.42, -3.51], "O188": [1.51, 1.24, -4.63], "Si116": [-4.0, -2.59, -2.2], "O192": [-2.9, 0.2, -4.36], "Si113": [-3.33, 1.66, -3.82], "Si130": [-0.54, -2.43, -4.77], "Si111": [1.29, -0.17, -5.37], "O168": [-2.12, -2.21, -4.81], "Si125": [-3.41, -1.26, -4.8]}, "top, those over 0.1 Å from the start": {"H205": [0.0, 0.0, 0.0], "N202": [-0.64, -0.02, -1.55], "Ge11": [0.44, 0.57, 1.66], "H204": [-0.93, -0.99, -1.69], "H203": [0.05, 0.21, -2.25], "Si100": [-1.92, 1.08, -1.12], "Ge3": [1.97, -1.21, 0.94], "O155": [0.91, -2.38, 0.13], "Ge8": [-0.79, 2.45, 0.41], "O150": [-2.78, 0.29, -0.03], "O187": [2.97, -0.61, -0.4], "O145": [0.24, 3.63, -0.48], "Ge7": [-3.72, -1.05, 0.61], "O183": [-2.27, -2.61, -1.99], "Si116": [-3.91, -2.53, -2.13]}, "end, those over 0.1 Å from the start": {"H205": [-0.59, -0.1, 0.78], "N202": [-0.72, 0.16, -2.06], "Ge11": [0.47, 0.52, 1.82], "H204": [-0.18, -0.55, -1.59], "H203": [-0.63, 0.09, -3.06], "Si100": [-1.9, 1.04, -1.26], "O155": [0.86, -2.3, 0.09], "Ge8": [-0.78, 2.37, 0.33], "O150": [-2.77, 0.26, -0.16], "O187": [2.93, -0.58, -0.44], "Ge24": [-0.74, -0.96, 3.41], "O145": [0.25, 3.61, -0.46], "Ge16": [-2.1, -2.43, 1.89], "Ge7": [-3.68, -1.04, 0.58], "O183": [-2.3, -2.63, -1.95], "O140": [-2.89, 1.81, -2.28], "Si116": [-3.93, -2.55, -2.11]}}, "other_routes_in_r²SCAN": ["Its top lies 0.14 eV over the given one's, and in it Si100–N202 doesn't change as named.", "Its top lies 0.22 eV over the given one's, and in it Ge8–Si100 also breaks and Si100–N202 doesn't change as named."], "run_times": ["r²SCAN relaxation in our DFT code (201 atoms): 65 s on 16 vCPUs (AMD EPYC).", "r²SCAN single point with a search for lower states in our DFT code, 5 runs (200 to 204 atoms): 143 to 608 s each on 16 vCPUs (AMD EPYC, Intel Xeon).", "sketches of the reaction's routes from a model of springs: 4 s on 2 vCPUs (AMD EPYC).", "searches for saddles and their ends with a learned potential, and not DFT (204 atoms): 175 s on one shared H100.", "r²SCAN single point in our DFT code, 8 runs (204 atoms): 121 to 320 s each on 16 vCPUs (AMD EPYC, Intel Xeon).", "r²SCAN relaxation of a reaction's end in our DFT code, 18 runs (200 to 204 atoms): 226 to 2,812 s each on 16 vCPUs (AMD EPYC, Intel Xeon).", "search of the reaction's routes with the learned potential PET-MAD (204 atoms): 951 s on 16 vCPUs (AMD EPYC).", "r²SCAN elastic band in our DFT code, 3 runs (204 atoms): 1,483 to 5,654 s each on 32 vCPUs (AMD EPYC, Intel Xeon).", "HSE06 relaxation in our DFT code (201 atoms): 404 s on 16 vCPUs (AMD EPYC).", "HSE06 single point with a search for lower states in our DFT code (201 atoms): 45 s on one H200.", "HSE06 relaxation of a reaction's end in our DFT code, 2 runs (204 atoms): 645 to 772 s each on 32 vCPUs (AMD EPYC, Intel Xeon).", "HSE06 elastic band in our DFT code (204 atoms): 428 s on one H100.", "HSE06 single point with a search for lower states in our DFT code, 4 runs (200 to 204 atoms): 44 to 78 s each on one H100.", "HSE06 relaxation of a reaction's end in our DFT code (200 atoms): 22 s on one H100.", "HISS single point with a search for lower states in our DFT code, 4 runs (200 to 204 atoms): 54 to 80 s each on one H100.", "HISS single point with a search for lower states in our DFT code (201 atoms): 64 s on one H200.", "RPBE single point with a search for lower states in our DFT code, 5 runs (200 to 204 atoms): 162 to 804 s each on 16 vCPUs (AMD EPYC, Intel Xeon).", "r²SCAN+rVV10 single point with a search for lower states in our DFT code, 5 runs (200 to 204 atoms): 238 to 881 s each on 16 vCPUs (AMD EPYC, AMD EPYC 9755, Intel Xeon).", "LC-ωPBE single point with a search for lower states in our DFT code, 5 runs (200 to 204 atoms): 75 to 167 s each on one H100.", "r²SCAN displacements of hydrogen in our DFT code, 3 runs (204 atoms): 513 to 953 s each on 16 vCPUs (AMD EPYC, Intel Xeon)."]}